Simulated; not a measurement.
{"fragment": "Ni(cyclo[CCHCHCHCH])", "formula": "NiC5H4", "face": "Ni(111)", "about": "Part of a network of reactions for the thermal atomic layer deposition of Ni on itself. The slab was cut from the crystal at rev-vdW-DF2's lattice (a = 3.497 Å), and is 6.1 Å thick, with its lowest 50% of atoms held. It's a magnet in rev-vdW-DF2, with up to 0.7 μB on an atom, and the learned potentials that proposed its structures take no spin. In rev-vdW-DF2's tests of this slab with Cl, CO and an adatom, a finer k-mesh than the energies' moved an energy of adsorption by up to 0.01 eV (0.8%), a wider cell (where the site was the same) by 0.007 eV (0.4%), and more held layers by 0.01 eV (0.6%), where the percentages are of those energies' mean size. r²SCAN+rVV10 makes the clean slab a stronger magnet than rev-vdW-DF2 does (0.81 μB an atom against 0.65), and can stand apart on it: counted from CH₄ and H₂, it puts a C atom 0.48 eV higher, against at most 0.13 on the pure metals without spin.", "method": "Plane-wave PAW DFT. rev-vdW-DF2 made the structures and vibrations, from starts that learned potentials proposed, and r²SCAN+rVV10, optB88-vdW and RPBE are single points on those structures. optB88-vdW is close kin to rev-vdW-DF2, so their agreement shows little, and RPBE has no dispersion, so it binds large fragments too weakly. A star marks what is adsorbed. Each fragment is alone in its cell on a clean face, where a film that grows is crowded and rough. Energies are electronic, with no zero-point energy unless they say so. The slab is Ni64, with its lowest 32 atoms held, in a cell of 0.85 nm² by 22.5 Å, with a dipole correction. Its k-mesh is 2×2 shifted for structures and 3×3 shifted for energies, which are extrapolated from a Gaussian smearing of 0.2 eV. Each energy had a search for lower electronic states. rev-vdW-DF2's also tested for a magnet, and the other methods have spin only where it found one. Free molecules and solids were relaxed in rev-vdW-DF2 too, in cells and meshes of their own, and each method has one cutoff for them and the slab. Atoms count as bonded within 1.22 times the sum of their covalent radii plus 0.1 Å, and hollows of different stacking aren't told apart. Wavenumbers are with the slab held still, so by the reduced mass the stretch of a bond to one of its atoms is too low, by up to about half where that atom is much the lighter.", "search": "The learned potential PET-MAD relaxed 112 starts, which were made by docking it at random sites. It then tried 96 changes to the lowest. Another learned potential relaxed 144 more starts. DFT relaxed 5 of the proposed structures.", "known_errors": ["Against 9 binding energies of H, O and small molecules on Ru, Rh and Ir, derived from measurements, the mean absolute error was 0.33 eV (29% of the mean size) in rev-vdW-DF2, 0.49 (43%) in r²SCAN+rVV10, 0.33 (29%) in optB88-vdW and 0.29 (25%) in RPBE. In rev-vdW-DF2, all of them were too strong. RPBE's error is mostly that of NH₃ and two alkanes, which it binds too weakly or not at all. In rev-vdW-DF2, 7 differences between them of over 0.2 eV (0.61 on average) were 25% off, and 100% had the right sign. So rev-vdW-DF2 missed our pass mark (0.2 eV and 25%, with differences under 50% off and 85% right in sign). Trends between faces are barely tested. No measured case had a halogen, a precursor or a large ligand, or was on Mo or a compound.", "In all 26 whole reactions that were checked against tabulated enthalpies (of metal halides, carbonyls and RuO₄), all four methods put the way from the gaseous precursor to the film too far uphill, by a mean 1.6 to 1.9 eV a molecule (47% to 57% of the mean size). Their spread doesn't show this error, and how it's shared among the steps is unknown.", "A random 75 early fragments were searched again, about three times as hard and from another seed. In rev-vdW-DF2 that found a state over 0.1 eV lower (3% of a mean formation energy) in 6 of them, by at most 0.8 eV. The larger ones among them had had about 50 to 65 starts on PET-MAD, where later ones have 112."], "first_starts_that_became_something_else_on_PET-MAD": {"Ni(CHCHCHCHC)*": 3, "Ni(cyclo[CCCHCHCH])* + H*": 1}, "formation_energy_eV": {"reaction": "Ni(solid) + 5 CH4(g) → Ni(cyclo[CCHCHCHCH])* + 8 H2(g)", "rev-vdW-DF2": 5.75, "r²SCAN+rVV10": 6.47, "optB88-vdW": 5.8, "RPBE": 7.58, "range": "1.83 eV, 29% of their mean size (0.72 eV without RPBE)", "signs": "agree"}, "in_rev-vdW-DF2": {"bonded": "Ni to 3 Ni; C to 1 Ni (×5)", "bonds_to_the_slab_Å": {"Ni1–Ni(s)": [2.32, 2.32, 2.43], "C2–Ni(s)": [1.96], "C3–Ni(s)": [2.12], "C5–Ni(s)": [2.06], "C7–Ni(s)": [2.08], "C9–Ni(s)": [2.12]}, "own_bonds_Å": {"Ni1–C2": 1.87, "C2–C3": 1.47, "C3–C5": 1.44, "C5–C7": 1.47, "C2–C9": 1.47, "C7–C9": 1.44}, "bader_charge_e": -0.31, "bader_charges_e": {"Ni1": 0.22, "C2": -0.27, "C3": -0.14, "C5": -0.12, "C7": -0.12, "C9": -0.14}, "work_function_eV": {"clean": 5.33, "with_it": 4.39}, "d_band_centre_of_the_bonded_atoms_when_clean_eV": -1.46, "moment_of_the_cell_μB": {"clean": 41.45, "with_it": 41.13}, "largest_move_of_a_slab_atom_Å": 0.17, "wavenumbers_cm-1": "67 92 103 199 199 276 290 296 354 567 572 742 758 759 772 832 841 939 973 1001 1031 1101 1217 1248 1310 1317 3046 3054 3083 3094", "poses_and_their_eV_above_it_on_the_structures_mesh": [["Ni to 3 Ni; C to 1 Ni (×5)", 0.0], ["Ni to 3 Ni; C to 2 Ni; C to 1 Ni (×4)", 0.02], ["Ni to 3 Ni; C to 1 Ni (×5)", 0.02], ["Ni to 3 Ni; C to 3 Ni; C to 1 Ni (×2)", 0.4], ["Ni to 3 Ni; C to 3 Ni; C to 1 Ni (×2)", 0.42]], "structure_Å": "Ni1 0.00 0.00 1.84; C2 1.61 0.94 1.93; C3 1.77 2.40 2.00; H4 0.97 3.08 2.30; C5 3.17 2.72 2.12; H6 3.57 3.64 2.56; C7 3.92 1.46 2.13; H8 4.91 1.37 2.56; C9 2.97 0.38 2.01; H10 3.17 -0.65 2.33; Ni(s) 0.16 -1.38 -0.01; Ni(s) -1.12 0.84 -0.01; Ni(s) 1.36 0.79 0.00; Ni(s) 2.63 2.99 0.15; Ni(s) 3.90 0.79 0.16"}, "notes_on_the_results": {"doubts": ["It has a ring that lies on the slab, and holds its Ni by only one carbon, so it's well on the way to splitting."]}, "run_times": ["a search for a fragment's poses with the learned potential PET-MAD (74 atoms): 926 s on 16 vCPUs (AMD EPYC).", "relaxations with a learned potential, and not DFT (74 atoms): 23 s on one shared H100.", "rev-vdW-DF2 relaxation of a slab, 6 runs (64 to 74 atoms): 78 to 599 s each on 16 vCPUs (AMD EPYC, Intel Xeon).", "rev-vdW-DF2 single point on a slab, with a search for lower electronic states, 4 runs (64 to 74 atoms): 135 to 168 s each on 16 vCPUs (AMD EPYC, Intel Xeon).", "r²SCAN+rVV10 single point on a slab, with a search for lower electronic states, 2 runs (64 to 74 atoms): 550 to 1,515 s each on 16 vCPUs (Intel Xeon).", "optB88-vdW single point on a slab, with a search for lower electronic states, 2 runs (64 to 74 atoms): 158 to 517 s each on 16 vCPUs (AMD EPYC, Intel Xeon).", "RPBE single point on a slab, with a search for lower electronic states, 2 runs (64 to 74 atoms): 110 to 316 s each on 16 vCPUs (AMD EPYC, Intel Xeon).", "rev-vdW-DF2 force constants of an adsorbate by finite differences in the DFT code, 2 runs (74 atoms): 669 to 928 s each on 16 vCPUs (AMD EPYC, Intel Xeon)."]}